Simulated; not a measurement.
{"formula": "Hf7ZrO16", "space_group": "P1", "property": "elastic stiffness", "method": {"name": "r²SCAN, from the stresses under strains of about 1% with the atoms relaxed, at 0 K", "program": "dft", "known_error": "In our tests of r²SCAN on semiconductors and insulators without moments, the bulk modulus was typically 6% from the measured one (167 crystals), and the shear modulus 4%, mostly too high (57)."}, "notes": ["The constants are the independent ones, in Voigt's notation, with x along a and y in the plane of a and b.", "The first three moduli are a polycrystal's, as Hill's means of Reuss's and Voigt's bounds, and they give the sound speeds and the Debye temperature. The hydrostatic bulk modulus is a single crystal's, in the limit of zero pressure. The minimum conductivity is Cahill's estimate of what vibrations alone would carry in the same solid fully disordered, at high temperature, and isn't the crystal's.", "An elastically stable crystal can still have unstable vibrations.", "The values leave out spin–orbit coupling.", "The remaining notes are on the crystal's structure and ground state.", "The gap in r²SCAN is typically 20 to 30% too narrow, by our tests."], "structure": {"cell": {"a": 7.137, "b": 7.146, "c": 7.276, "alpha": 119.25, "beta": 119.16, "gamma": 90.33}, "sites": [["Hf", "1a", 0, 0, 0], ["Hf", "1a", 0.0167, 0.0165, 0.4999], ["Hf", "1a", 0.0326, 0.5323, 0.5653], ["Hf", "1a", 0.0493, 0.5493, 0.065], ["Hf", "1a", 0.4997, 0.4991, 0.0001], ["Hf", "1a", 0.5324, 0.0313, 0.5646], ["Hf", "1a", 0.5497, 0.0486, 0.0646], ["Zr", "1a", 0.5174, 0.5161, 0.5013], ["O", "1a", 0.0004, 0.8604, 0.6645], ["O", "1a", 0.1216, 0.3709, 0.7642], ["O", "1a", 0.1782, 0.928, 0.3012], ["O", "1a", 0.1861, 0.5481, 0.398], ["O", "1a", 0.3207, 0.1787, 0.1639], ["O", "1a", 0.3693, 0.7268, 0.8975], ["O", "1a", 0.389, 0.1384, 0.8005], ["O", "1a", 0.4096, 0.6602, 0.2634], ["O", "1a", 0.5011, 0.359, 0.6654], ["O", "1a", 0.6224, 0.8726, 0.7653], ["O", "1a", 0.6784, 0.4272, 0.2992], ["O", "1a", 0.6877, 0.0481, 0.3991], ["O", "1a", 0.8202, 0.6811, 0.1643], ["O", "1a", 0.8688, 0.2279, 0.8988], ["O", "1a", 0.8918, 0.6402, 0.802], ["O", "1a", 0.9104, 0.1598, 0.2646]], "relaxed_in": "r²SCAN", "starting_structure": "an ordered model of a disordered alloy, made by putting other elements into a structure from the Materials Project or the Crystallography Open Database and relaxing it with the learned potential PET-OMat"}, "values": {"bulk_modulus_GPa": 220, "shear_modulus_GPa": 117, "young_modulus_GPa": 298, "poisson_ratio": 0.27, "elastically_stable": true, "elastic_constants_GPa": {"C11": 370, "C12": 176, "C13": 129, "C22": 365, "C23": 129, "C33": 384, "C44": 114, "C55": 113, "C66": 139, "C14": 0.1, "C15": -0.1, "C16": 1.5, "C24": -0.2, "C25": -1.7, "C26": 2.1, "C34": -0.4, "C35": 0.3, "C36": 18.2, "C45": 21.4, "C46": -0.3, "C56": -0.3}, "density_g_per_cm3": 9.9, "hydrostatic_bulk_modulus_GPa": 220, "bulk_modulus_bounds_GPa": [220, 221], "shear_modulus_bounds_GPa": [115, 119], "universal_anisotropy_index": 0.18, "bulk_over_shear_modulus": 1.88, "young_moduli_along_x_y_z_GPa": [272, 268, 321], "linear_compressibilities_along_x_y_z_per_TPa": [1.43, 1.47, 1.64], "longitudinal_sound_speed_km_per_s": 6.16, "transverse_sound_speed_km_per_s": 3.44, "mean_sound_speed_km_per_s": 3.83, "debye_temperature_K": 510, "minimum_lattice_thermal_conductivity_W_per_m_K": 1.5}, "ground_state": {"method": "r²SCAN", "program": "dft", "energy_above_hull_meV_per_atom": 20, "magnetic_order": "none"}, "run_times": {"this_property": ["r²SCAN relaxation in a fixed cell for the elastic constants, 13 runs (24 atoms, 4×4×4 k-mesh): from 33 s (3 steps) to 2.3 min (5 steps) on 16 vCPUs, summing to 12 min."]}}